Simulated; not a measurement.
{"subject": "A step of wet etching: the Sc–N bond of ScF₂(H₂O)–NHSc(OH)₂(H₂O), attacked in water by H₂O₂, keeping its O–O bond, with 3 further water molecules", "context": "The cluster is a free molecule that stands for one site of ScN, with no lattice to hold it. A metal starts with at most four neighbours here, fewer than it has in many solids, and so may react far more easily than its film. Its levels include its uptake of water, which is taken to be fast, so they aren't like for like with a nonmetal's. It can take up only the case's own few waters, which it shares with any second metal, so it may still have too few. The etchant is met in peroxide baths. Clusters and etchants are crossed systematically, so this needn't be a workable etch, and one step's rate isn't a film's etch rate.", "cluster_smiles": "[OH][Sc]([OH])(<-[OH2])[NH:2][Sc:1](<-[OH2])([F])[F]", "etchant_smiles": "[OH:3]O", "numbered_atoms": "1 is the centre, 2 leaves it, and 3 or an atom like it attacks. Protons on N, O, S and halogens are free to move, so the names are of the starting forms.", "total_charge": 0, "method": {"search": "A learned potential (OrbMol-v2), with a correction for the solvent that we fitted to DFT, searched at random for the complexes, intermediates and saddles, with protons passing directly or by way of the other molecules. It kept only paths on which the named etchant breaks the named bond, though a water may bind the centre too, and which leave the cluster's other bonds whole. So an attack by another of the molecules, on another bond or on a capping group may be faster. It also left out structures with a further bridge to a metal, which can be much lower. Most of that search ran on a quicker network that we taught to copy the potential, which then refined the lowest. A second search tried more of the waters on each metal, and other ways of sharing them and their protons, at the minima and saddles of the likelier paths, and a third did so again at those that then seemed to decide the barrier. DFT converged those that seemed clearly lower, and ωB97M-V chose among them. B3LYP-D4 binds each of a metal's ligands about 10 kJ/mol more weakly than ωB97M-V. That, and its liking for H₃O⁺, were then allowed for in choosing those forms, the paths and the side wells. All structures are closed shells, so no path by way of radicals, or of the solid's own electrons and holes, was searched.", "structures_and_vibrations": "B3LYP-D4 in PySCF, in a C-PCM continuum of water with SMD's radii (but at least 2 Å for metals), then converged the lowest candidates, followed each saddle downhill to both its ends by relaxations in short steps, and gave the vibrations, by differences of its forces. Its basis is def2-SVP on H to F, and def2-TZVP on heavier atoms without the main groups' f functions, with diffuse functions on N, chalcogens and halogens. Every structure, vibration and energy here is from DFT or beyond. ", "energies": "Final energies are single points by PySCF, in the def2-TZVPD basis with density fitting, in SMD's continuum of water at 25 °C, with SMD18's radii for Br and I and at least 2 Å for each metal. Elements past Kr have def2's scalar-relativistic core potentials, and there is no other relativity, no spin–orbit coupling and no counterpoise correction. The second continuum is C-PCM, with 1.2 times the van der Waals radii (1.32 Å for H, and at least 2.4 Å for metals) and no surface tensions. The values in a vacuum are on the same structures. There most ions with two or more negative charges don't bind their last electrons, which only the basis holds in. CCSD(T) is a composite estimate of its basis limit in a vacuum, with ωB97M-V's solvation energy added: Hartree–Fock in quadruple zeta, MP2's correlation extrapolated from triple and quadruple zeta (both by PySCF), and Psi4's DLPNO-CCSD(T) less its local MP2 in triple zeta, with its normal cut-offs, but for a tight one on pairs and looser ones on triples. The bases are jun-cc-pV(n+d)Z for H, B to F and Al to Cl, cc-pwCVnZ for the d block, and aug-cc-pwCVnZ less its highest diffuse shell for the heavier p block, with core potentials from Cu on. The d block's outer cores and the heavier p block's d shells are correlated, and other cores are frozen. On 14 small reactions of ours, the local approximation was 0.014 eV (0.6% of their mean size) from canonical CCSD(T) on average, and at most 0.04 eV (3%), and bound every complex a little too weakly.", "charges_and_bond_orders": "Charges, Wiberg's bond orders (both in intrinsic atomic orbitals) and frontier levels are ωB97M-V's in SMD. Atoms are numbered by their lines in that point's own structure, and angles are in degrees.", "free_energies": "A free energy adds to each method's energy the zero-point and thermal terms of a rigid rotor and harmonic oscillator, with Grimme's free-rotor entropy for soft modes, at 1 mol/L. Each state is the lowest arrangement that was found for it, with no symmetry number or entropy of conformers, so values are for one bond. Changes of conformer and of hydrogen bonds, the moves of protons away from an intermediate's centre or within the reactants' and products' complexes, and a metal's uptake of water are all taken to be fast.", "barriers_and_rates": "The barrier is the largest rise in free energy along the path, from the separate reactants, their complex, or any intermediate that is reached before that rise's top. B3LYP-D4, with estimated thermal terms, judges which minima off the path are so reached. But where such a minimum seemed deep enough to raise the barrier, and its way in lay within about 30 kJ/mol of that top, ωB97M-V at 25 °C settles it for all methods. Every method's barrier is along the path that is lowest by ωB97M-V, which needn't be its own lowest. Rates are Eyring's, with no tunnelling or recrossing. The continuum is that of pure water at 25 °C at every temperature, which is a rough stand-in for a hot or concentrated bath, and its own entropy is counted in the energy. Bringing molecules together costs a gas's entropy here, so a barrier from the separate reactants probably grows too fast with temperature, by roughly 15 kJ/mol in 100 K, and these rates give no reliable activation energy."}, "known_errors": "These calculations missed their check against measurements, in every method. On 31 measured rates of molecules in water, ωB97M-V's barriers are 13 kJ/mol (17%) off on average, which is over a hundredfold in rate. It orders 49 of 53 clearly different pairs of molecules' rates rightly, but its differences are about as far off as the measured ones are large. Against 19 etch rates of Si, Ge and their compounds, each taken as one site's barrier, it's 27 kJ/mol (30%) off, and orders only 16 of 21 clear pairs rightly, so it doesn't predict selectivities. Its 22 activation energies are 30 kJ/mol (51%) too low on average. No molecule tested an oxidation, fluoride's attack on Si, or any bond of Si or Ge but Si–O, and nothing tested HfO₂, ZrO₂, a low-k film or any III–V compound but AlN. For metals, ωB97M-V's barriers are 15 kJ/mol (29%) too low on average for eight exchanges on dissolved Al and Ga. Against nine etch rates of metals' oxides they are 44 (54%) too low, and order only 8 of 14 clear pairs rightly. In our own tests, three new searches in place of the one, with an earlier and less thorough way of following them up, moved 102 barriers by 4 kJ/mol (6%) on average, 13 of them by over 10, and by at most 26. Converging and vibrating the structures again in a triple-zeta basis on every atom moved 21 smaller cases' barriers by 1.2 kJ/mol (1.4%) on average, and by at most 4. The forces leave out the grid's response. Adding it, on a finer grid, moved 34 structures' free energies by 0.3 kJ/mol on average (0.4% of a typical barrier), and by at most 3.", "separate_reactants": {"about": "The zero of every level is the cluster alone at 1 mol/L, and the etchant together with its waters at 1 mol/L, each in the continuum. The cluster's form has NH₂(Sc)(Sc) and OH(Sc) in place of the named form's NH(Sc)(Sc) and OH₂(Sc), since none was found that is clearly lower by ωB97M-V. Its metal has taken up no more water there, so the other levels include any that it then binds.", "cluster": {"centre": "Sc6", "centre's_charge": 1.55, "centre's_neighbours": [{"atoms": "Sc6–N5", "group": "NH₂(Sc), which leaves", "length_ang": 2.152, "bond_order": 0.49, "charge": -1.04, "hydrogen_bonds_accepted": 0}, {"atoms": "Sc6–O7", "group": "OH", "length_ang": 1.992, "bond_order": 0.63, "charge": -0.88, "hydrogen_bonds_accepted": 1, "angle_from_the_leaving_atom": 104}, {"atoms": "Sc6–F8", "group": "F", "length_ang": 1.918, "bond_order": 0.66, "charge": -0.62, "hydrogen_bonds_accepted": 0, "angle_from_the_leaving_atom": 110}, {"atoms": "Sc6–F9", "group": "F", "length_ang": 1.91, "bond_order": 0.67, "charge": -0.62, "hydrogen_bonds_accepted": 0, "angle_from_the_leaving_atom": 107}], "highest_filled_eV": -10.775, "lowest_empty_eV": 0.477}, "etchant_with_its_waters": {"molecules": "H₂O₂ + 3 H₂O", "highest_filled_eV": -10.452}}, "mechanism": "binding first: the metal takes a new group, beside its waters or in place of one, and the bond breaks afterwards", "lowest_path_found": [{"point": "the reactants' complex", "molecules": "Sc₂H₁₃NO₇F₂ + H₂O₂", "free_energy_at_25_C_kJ_per_mol": {"ωB97M-V": -78.4, "PBE0-D3(BJ)": -61.7, "r²SCAN-D4": -80.5, "LC-ωPBE-D3(BJ)": -67.5, "ωB97M-V in C-PCM": -97.6}, "energy_without_thermal_terms_by_ωB97M-V_kJ_per_mol": -160.1, "centre": "Sc6", "centre's_charge": 1.43, "centre's_neighbours": [{"atoms": "Sc6–N5", "group": "NH₂(Sc), which leaves", "length_ang": 2.192, "bond_order": 0.48, "charge": -1.01, "hydrogen_bonds_accepted": 0}, {"atoms": "Sc6–O1", "group": "OH₂", "length_ang": 2.211, "bond_order": 0.32, "charge": -0.76, "hydrogen_bonds_accepted": 0, "angle_from_the_leaving_atom": 83}, {"atoms": "Sc6–O7", "group": "OH₂", "length_ang": 2.232, "bond_order": 0.29, "charge": -0.74, "hydrogen_bonds_accepted": 0, "angle_from_the_leaving_atom": 99}, {"atoms": "Sc6–F8", "group": "F", "length_ang": 1.93, "bond_order": 0.66, "charge": -0.61, "hydrogen_bonds_accepted": 0, "angle_from_the_leaving_atom": 99}, {"atoms": "Sc6–F9", "group": "F", "length_ang": 1.976, "bond_order": 0.55, "charge": -0.59, "hydrogen_bonds_accepted": 1, "angle_from_the_leaving_atom": 90}, {"atoms": "Sc6–O13", "group": "OH₂", "length_ang": 2.265, "bond_order": 0.29, "charge": -0.7, "hydrogen_bonds_accepted": 0, "angle_from_the_leaving_atom": 173}]}, {"point": "saddle 1", "what": "Between the two ends of its descents, Sc6–O11 forms and H17 moves from O11 to O3.", "unstable_mode_per_cm": "128i", "that_mode_mostly_changes": ["Sc6–O11"], "free_energy_at_25_C_kJ_per_mol": {"ωB97M-V": -52.2, "PBE0-D3(BJ)": -32.9, "r²SCAN-D4": -56.9, "LC-ωPBE-D3(BJ)": -40.6, "ωB97M-V in C-PCM": -72.4}, "energy_without_thermal_terms_by_ωB97M-V_kJ_per_mol": -128.7, "centre": "Sc6", "centre's_charge": 1.48, "centre's_neighbours": [{"atoms": "Sc6–N5", "group": "NH₂(Sc), which leaves", "length_ang": 2.145, "bond_order": 0.52, "charge": -1.0, "hydrogen_bonds_accepted": 0}, {"atoms": "Sc6–O7", "group": "OH₂", "length_ang": 2.23, "bond_order": 0.3, "charge": -0.71, "hydrogen_bonds_accepted": 0, "angle_from_the_leaving_atom": 148}, {"atoms": "Sc6–F8", "group": "F", "length_ang": 1.904, "bond_order": 0.71, "charge": -0.59, "hydrogen_bonds_accepted": 0, "angle_from_the_leaving_atom": 107}, {"atoms": "Sc6–F9", "group": "F", "length_ang": 1.968, "bond_order": 0.56, "charge": -0.6, "hydrogen_bonds_accepted": 1, "angle_from_the_leaving_atom": 92}, {"atoms": "Sc6–O11", "group": "OH(O)", "length_ang": 3.01, "bond_order": 0.07, "charge": -0.46, "hydrogen_bonds_accepted": 1, "angle_from_the_leaving_atom": 90}, {"atoms": "Sc6–O13", "group": "OH₂", "length_ang": 2.162, "bond_order": 0.36, "charge": -0.75, "hydrogen_bonds_accepted": 0, "angle_from_the_leaving_atom": 84}], "other_changing_bonds": [{"atoms": "O3–H17", "length_ang": 1.405, "bond_order": 0.26}, {"atoms": "O11–H17", "length_ang": 1.07, "bond_order": 0.58}]}, {"point": "intermediate 1", "what": "an intermediate with the bond whole, and a new group other than water on the metal", "molecules": "Sc₂H₁₃NO₈F₂ + H₂O", "free_energy_at_25_C_kJ_per_mol": {"ωB97M-V": -95.1, "PBE0-D3(BJ)": -73.6, "r²SCAN-D4": -99.4, "LC-ωPBE-D3(BJ)": -79.5, "ωB97M-V in C-PCM": -119.5}, "energy_without_thermal_terms_by_ωB97M-V_kJ_per_mol": -171.0, "centre": "Sc6", "centre's_charge": 1.42, "centre's_neighbours": [{"atoms": "Sc6–N5", "group": "NH₂(Sc), which leaves", "length_ang": 2.196, "bond_order": 0.47, "charge": -0.99, "hydrogen_bonds_accepted": 0}, {"atoms": "Sc6–O7", "group": "OH₂", "length_ang": 2.296, "bond_order": 0.27, "charge": -0.7, "hydrogen_bonds_accepted": 0, "angle_from_the_leaving_atom": 176}, {"atoms": "Sc6–F8", "group": "F", "length_ang": 1.952, "bond_order": 0.61, "charge": -0.64, "hydrogen_bonds_accepted": 0, "angle_from_the_leaving_atom": 95}, {"atoms": "Sc6–F9", "group": "F", "length_ang": 1.977, "bond_order": 0.54, "charge": -0.61, "hydrogen_bonds_accepted": 1, "angle_from_the_leaving_atom": 91}, {"atoms": "Sc6–O10", "group": "O(O)", "length_ang": 2.076, "bond_order": 0.43, "charge": -0.56, "hydrogen_bonds_accepted": 1, "angle_from_the_leaving_atom": 101}, {"atoms": "Sc6–O11", "group": "OH(O)", "length_ang": 2.194, "bond_order": 0.29, "charge": -0.45, "hydrogen_bonds_accepted": 0, "angle_from_the_leaving_atom": 88}]}, {"point": "saddle 2", "what": "Between the two ends of its descents, Sc6–N5 breaks and H20 moves from O7 to N5.", "unstable_mode_per_cm": "250i", "that_mode_mostly_changes": ["N5–H20"], "free_energy_at_25_C_kJ_per_mol": {"ωB97M-V": -45.8, "PBE0-D3(BJ)": -36.6, "r²SCAN-D4": -65.7, "LC-ωPBE-D3(BJ)": -35.5, "ωB97M-V in C-PCM": -67.1}, "energy_without_thermal_terms_by_ωB97M-V_kJ_per_mol": -112.6, "centre": "Sc6", "centre's_charge": 1.47, "centre's_neighbours": [{"atoms": "Sc6–N5", "group": "NH₂(Sc), which leaves", "length_ang": 2.836, "bond_order": 0.13, "charge": -0.99, "hydrogen_bonds_accepted": 1}, {"atoms": "Sc6–O7", "group": "OH₂", "length_ang": 2.164, "bond_order": 0.34, "charge": -0.78, "hydrogen_bonds_accepted": 0, "angle_from_the_leaving_atom": 60}, {"atoms": "Sc6–F8", "group": "F", "length_ang": 1.912, "bond_order": 0.7, "charge": -0.6, "hydrogen_bonds_accepted": 0, "angle_from_the_leaving_atom": 156}, {"atoms": "Sc6–F9", "group": "F", "length_ang": 1.959, "bond_order": 0.56, "charge": -0.6, "hydrogen_bonds_accepted": 1, "angle_from_the_leaving_atom": 77}, {"atoms": "Sc6–O10", "group": "O(O)", "length_ang": 2.025, "bond_order": 0.51, "charge": -0.54, "hydrogen_bonds_accepted": 1, "angle_from_the_leaving_atom": 99}, {"atoms": "Sc6–O11", "group": "OH(O)", "length_ang": 2.134, "bond_order": 0.34, "charge": -0.46, "hydrogen_bonds_accepted": 0, "angle_from_the_leaving_atom": 86}], "other_changing_bonds": [{"atoms": "N5–H20", "length_ang": 1.546, "bond_order": 0.24}, {"atoms": "O7–H20", "length_ang": 1.067, "bond_order": 0.58}], "other_imaginary_modes_counted_as_real_per_cm": ["35i"]}, {"point": "the products' complex", "molecules": "ScH₁₀NO₅ + ScH₅O₄F₂", "free_energy_at_25_C_kJ_per_mol": {"ωB97M-V": -155.6, "PBE0-D3(BJ)": -135.8, "r²SCAN-D4": -168.2, "LC-ωPBE-D3(BJ)": -143.5, "ωB97M-V in C-PCM": -180.5}, "energy_without_thermal_terms_by_ωB97M-V_kJ_per_mol": -218.6, "centre": "Sc6", "centre's_charge": 1.44, "centre's_neighbours": [{"atoms": "Sc6–N5", "group": "NH₃(Sc), which leaves", "length_ang": 6.477, "bond_order": 0, "charge": -0.82, "hydrogen_bonds_accepted": 0}, {"atoms": "Sc6–O7", "group": "OH₂", "length_ang": 2.25, "bond_order": 0.3, "charge": -0.7, "hydrogen_bonds_accepted": 0}, {"atoms": "Sc6–F8", "group": "F", "length_ang": 1.994, "bond_order": 0.49, "charge": -0.62, "hydrogen_bonds_accepted": 1}, {"atoms": "Sc6–F9", "group": "F", "length_ang": 1.946, "bond_order": 0.61, "charge": -0.64, "hydrogen_bonds_accepted": 0}, {"atoms": "Sc6–O10", "group": "O(O)", "length_ang": 2.012, "bond_order": 0.56, "charge": -0.59, "hydrogen_bonds_accepted": 0}, {"atoms": "Sc6–O11", "group": "OH(O)", "length_ang": 2.119, "bond_order": 0.36, "charge": -0.46, "hydrogen_bonds_accepted": 0}, {"atoms": "Sc6–O13", "group": "OH₂", "length_ang": 2.199, "bond_order": 0.34, "charge": -0.75, "hydrogen_bonds_accepted": 0}], "imaginary_modes_counted_as_real_per_cm": ["25i"]}], "barrier": {"at_25_C_kJ_per_mol": {"ωB97M-V": 49.3, "PBE0-D3(BJ)": 37.0, "r²SCAN-D4": 33.7, "LC-ωPBE-D3(BJ)": 43.9, "ωB97M-V in C-PCM": 52.3}, "range_over_the_methods_kJ_per_mol": 18.6, "that_range_as_percent_of_ωB97M-V's_barrier": 38, "by_ωB97M-V_it_runs": "from intermediate 1 to saddle 2", "its_parts_by_ωB97M-V_kJ_per_mol": {"energy_in_a_vacuum": 57.6, "the_continuum": 0.8, "zero_point_energy": -10.3, "thermal_enthalpy": -2.4, "minus_T_times_entropy": 3.7}, "the_same_rise_by_the_structures'_B3LYP-D4_kJ_per_mol": 45.2}, "rates": [{"celsius": 25, "barrier_by_ωB97M-V_kJ_per_mol": 49.3, "log10_of_the_rate_per_second_with_1_mol_per_L_of_etchant": {"ωB97M-V": 4.2, "PBE0-D3(BJ)": 6.3, "r²SCAN-D4": 6.9, "LC-ωPBE-D3(BJ)": 5.1, "ωB97M-V in C-PCM": 3.6}}, {"celsius": 80, "barrier_by_ωB97M-V_kJ_per_mol": 50.2, "log10_of_the_rate_per_second_with_1_mol_per_L_of_etchant": {"ωB97M-V": 5.4, "PBE0-D3(BJ)": 7.3, "r²SCAN-D4": 7.7, "LC-ωPBE-D3(BJ)": 6.2, "ωB97M-V in C-PCM": 5.0}}], "another_path": {"mechanism": "binding first: the metal takes a new group, beside its waters or in place of one, and the bond breaks afterwards", "points": ["the reactants' complex", {"point": "saddle 3", "what": "Between the two ends of its descents, Sc6–O11 forms.", "unstable_mode_per_cm": "79i", "that_mode_mostly_changes": ["Sc6–O11"], "free_energy_at_25_C_kJ_per_mol": {"ωB97M-V": -67.2, "PBE0-D3(BJ)": -41.4, "r²SCAN-D4": -65.4, "LC-ωPBE-D3(BJ)": -52.5, "ωB97M-V in C-PCM": -83.6}, "energy_without_thermal_terms_by_ωB97M-V_kJ_per_mol": -142.1, "centre": "Sc6", "centre's_charge": 1.41, "centre's_neighbours": [{"atoms": "Sc6–N5", "group": "NH₂(Sc), which leaves", "length_ang": 2.226, "bond_order": 0.41, "charge": -1.02, "hydrogen_bonds_accepted": 0}, {"atoms": "Sc6–O7", "group": "OH₂", "length_ang": 2.231, "bond_order": 0.29, "charge": -0.74, "hydrogen_bonds_accepted": 0, "angle_from_the_leaving_atom": 79}, {"atoms": "Sc6–F8", "group": "F", "length_ang": 2.005, "bond_order": 0.52, "charge": -0.62, "hydrogen_bonds_accepted": 1, "angle_from_the_leaving_atom": 158}, {"atoms": "Sc6–F9", "group": "F", "length_ang": 1.983, "bond_order": 0.52, "charge": -0.62, "hydrogen_bonds_accepted": 1, "angle_from_the_leaving_atom": 87}, {"atoms": "Sc6–O11", "group": "OH(O)", "length_ang": 2.959, "bond_order": 0.08, "charge": -0.43, "hydrogen_bonds_accepted": 0, "angle_from_the_leaving_atom": 95}, {"atoms": "Sc6–O12", "group": "OH", "length_ang": 1.956, "bond_order": 0.81, "charge": -0.91, "hydrogen_bonds_accepted": 0, "angle_from_the_leaving_atom": 100}]}, {"point": "intermediate 2", "what": "an intermediate with the bond whole, and a new group other than water on the metal", "molecules": "Sc₂H₁₅NO₉F₂", "free_energy_at_25_C_kJ_per_mol": {"ωB97M-V": -88.1, "PBE0-D3(BJ)": -63.4, "r²SCAN-D4": -89.2, "LC-ωPBE-D3(BJ)": -75.4, "ωB97M-V in C-PCM": -115.6}, "energy_without_thermal_terms_by_ωB97M-V_kJ_per_mol": -147.0, "centre": "Sc6", "centre's_charge": 1.42, "centre's_neighbours": [{"atoms": "Sc6–N5", "group": "NH₂(Sc), which leaves", "length_ang": 2.172, "bond_order": 0.5, "charge": -1.0, "hydrogen_bonds_accepted": 0}, {"atoms": "Sc6–O7", "group": "OH₂", "length_ang": 2.17, "bond_order": 0.35, "charge": -0.76, "hydrogen_bonds_accepted": 0, "angle_from_the_leaving_atom": 85}, {"atoms": "Sc6–F8", "group": "F", "length_ang": 1.98, "bond_order": 0.55, "charge": -0.62, "hydrogen_bonds_accepted": 1, "angle_from_the_leaving_atom": 95}, {"atoms": "Sc6–F9", "group": "F", "length_ang": 1.934, "bond_order": 0.65, "charge": -0.62, "hydrogen_bonds_accepted": 0, "angle_from_the_leaving_atom": 100}, {"atoms": "Sc6–O11", "group": "OH(O)", "length_ang": 2.284, "bond_order": 0.26, "charge": -0.44, "hydrogen_bonds_accepted": 0, "angle_from_the_leaving_atom": 95}, {"atoms": "Sc6–O12", "group": "OH₂", "length_ang": 2.271, "bond_order": 0.28, "charge": -0.7, "hydrogen_bonds_accepted": 0, "angle_from_the_leaving_atom": 169}]}, {"point": "saddle 4", "what": "Between the two ends of its descents, Sc6–N5 breaks and H20 moves from O7 to N5.", "unstable_mode_per_cm": "142i", "that_mode_mostly_changes": ["N5–H20", "N5–Sc6"], "free_energy_at_25_C_kJ_per_mol": {"ωB97M-V": -36.4, "PBE0-D3(BJ)": -15.6, "r²SCAN-D4": -42.3, "LC-ωPBE-D3(BJ)": -24.5, "ωB97M-V in C-PCM": -58.2}, "energy_without_thermal_terms_by_ωB97M-V_kJ_per_mol": -105.6, "centre": "Sc6", "centre's_charge": 1.41, "centre's_neighbours": [{"atoms": "Sc6–N5", "group": "NH₂(Sc), which leaves", "length_ang": 2.844, "bond_order": 0.13, "charge": -1.01, "hydrogen_bonds_accepted": 1}, {"atoms": "Sc6–O4", "group": "OH", "length_ang": 2.036, "bond_order": 0.55, "charge": -0.88, "hydrogen_bonds_accepted": 2, "angle_from_the_leaving_atom": 82}, {"atoms": "Sc6–O7", "group": "OH₂", "length_ang": 2.228, "bond_order": 0.29, "charge": -0.74, "hydrogen_bonds_accepted": 0, "angle_from_the_leaving_atom": 63}, {"atoms": "Sc6–F8", "group": "F", "length_ang": 1.957, "bond_order": 0.6, "charge": -0.65, "hydrogen_bonds_accepted": 0, "angle_from_the_leaving_atom": 80}, {"atoms": "Sc6–F9", "group": "F", "length_ang": 1.929, "bond_order": 0.67, "charge": -0.61, "hydrogen_bonds_accepted": 0, "angle_from_the_leaving_atom": 172}, {"atoms": "Sc6–O11", "group": "O(O)", "length_ang": 2.153, "bond_order": 0.39, "charge": -0.54, "hydrogen_bonds_accepted": 1, "angle_from_the_leaving_atom": 89}], "other_changing_bonds": [{"atoms": "N5–H20", "length_ang": 1.737, "bond_order": 0.13}]}, "the products' complex"], "barrier_at_25_C_kJ_per_mol": {"ωB97M-V": 58.7, "PBE0-D3(BJ)": 58.0, "r²SCAN-D4": 57.1, "LC-ωPBE-D3(BJ)": 55.0, "ωB97M-V in C-PCM": 61.2}}, "other_minima": [{"point": "intermediate 3", "what": "an intermediate with the bond whole, and a new group other than water on the metal", "molecules": "Sc₂H₁₃NO₈F₂ + H₂O", "free_energy_at_25_C_kJ_per_mol": {"ωB97M-V": -83.0, "PBE0-D3(BJ)": -65.2, "r²SCAN-D4": -94.0, "LC-ωPBE-D3(BJ)": -70.6, "ωB97M-V in C-PCM": -98.4}, "energy_without_thermal_terms_by_ωB97M-V_kJ_per_mol": -161.2, "centre": "Sc6", "centre's_charge": 1.39, "centre's_neighbours": [{"atoms": "Sc6–N5", "group": "NH₂(Sc), which leaves", "length_ang": 2.246, "bond_order": 0.4, "charge": -1.01, "hydrogen_bonds_accepted": 0}, {"atoms": "Sc6–O7", "group": "OH₂", "length_ang": 2.29, "bond_order": 0.26, "charge": -0.71, "hydrogen_bonds_accepted": 0, "angle_from_the_leaving_atom": 81}, {"atoms": "Sc6–F8", "group": "F", "length_ang": 2.021, "bond_order": 0.49, "charge": -0.62, "hydrogen_bonds_accepted": 1, "angle_from_the_leaving_atom": 86}, {"atoms": "Sc6–F9", "group": "F", "length_ang": 1.973, "bond_order": 0.59, "charge": -0.65, "hydrogen_bonds_accepted": 0, "angle_from_the_leaving_atom": 149}, {"atoms": "Sc6–O10", "group": "O(O)", "length_ang": 2.044, "bond_order": 0.49, "charge": -0.56, "hydrogen_bonds_accepted": 1, "angle_from_the_leaving_atom": 104}, {"atoms": "Sc6–O11", "group": "O(O)", "length_ang": 2.065, "bond_order": 0.45, "charge": -0.57, "hydrogen_bonds_accepted": 1, "angle_from_the_leaving_atom": 96}]}], "net_reaction": {"about": "That bond's reaction with the neutral reagent, between separate molecules in the continuum with no explicit water, each at 1 mol/L but for water, which is pure. The form of [OH][Sc]([OH])(<-[OH2])[NH][Sc](<-[OH2])([F])[F] that is used has NH₂(Sc)(Sc) and OH(Sc) in place of the named form's NH(Sc)(Sc) and OH₂(Sc), since none was found that is clearly lower by ωB97M-V. The form of [NH2][Sc]([OH])([OH])<-[OH2] that is used has NH₃(Sc) and OH(Sc) in place of the named form's NH₂(Sc) and OH₂(Sc), since none was found that is clearly lower by ωB97M-V. Against eight measured equilibria, ωB97M-V's net reactions are 28 kJ/mol (109%) too favourable for the four in which HF replaces a borate's OH, and 6 (47%) off on average for the rest.", "smiles": "OO + [OH][Sc]([OH])(<-[OH2])[NH][Sc](<-[OH2])([F])[F] >> O[O][Sc](<-[OH2])([F])[F] + [NH2][Sc]([OH])([OH])<-[OH2]", "free_energy_at_25_C_kJ_per_mol": {"ωB97M-V": -63.2, "PBE0-D3(BJ)": -55.2, "r²SCAN-D4": -68.9, "LC-ωPBE-D3(BJ)": -57.2, "CCSD(T)": -64.5, "ωB97M-V in C-PCM": -62.2}, "energy_without_thermal_terms_by_ωB97M-V_kJ_per_mol": -56.8}, "other_saddles_or_held_points": {"about": "These are the structures' own B3LYP-D4 energies, with no thermal terms, above the reactants' complex. None is on the paths above.", "list": [{"between": ["intermediate 3", "intermediate 1"], "is_a_saddle": true, "energy_kJ_per_mol": 11.4, "changing_bonds_ang": ["O–H 1.22", "O–H 1.21"]}, {"between": ["intermediate 2", "intermediate 1"], "is_a_saddle": true, "energy_kJ_per_mol": 33.0, "changing_bonds_ang": ["O–H 1.21", "O–H 1.21"]}, {"between": ["the products' complex", "intermediate 3"], "is_a_saddle": false, "energy_kJ_per_mol": 63.3, "changing_bonds_ang": ["N–Sc 3.79"]}]}, "starts_in_the_search": 10168, "series": ["MF₂(H₂O)–NHM(OH)₂(H₂O), in which what changes is the element M", "ScF₂(H₂O)–NHSc(OH)₂(H₂O) with each etchant"], "structures_ang": {"the separate cluster": ["O -0.539 1.293 -2.183", "Sc 0.206 -0.291 -1.379", "O 0.479 -1.817 -2.525", "O 1.953 0.216 -0.275", "N -1.124 -0.804 0.246", "Sc -0.887 0.396 2.017", "O 1.046 0.877 2.007", "F -1.377 -0.634 3.559", "F -2.022 1.917 1.810", "H -0.835 1.536 -3.070", "H 0.369 -1.975 -3.472", "H 2.707 -0.392 -0.223", "H 1.711 0.511 0.684", "H -0.991 -1.793 0.490", "H -2.097 -0.730 -0.074", "H 1.401 1.692 2.391"], "the reactants' complex": ["O 0.315 2.655 0.499", "Sc 0.478 -0.872 1.656", "O -1.451 -1.224 1.049", "O 1.429 -1.599 3.233", "N 1.523 0.040 -0.033", "Sc 0.305 1.358 -1.292", "O -1.712 0.888 -0.460", "F 1.726 2.316 -2.178", "F -0.005 -0.130 -2.555", "O -0.438 -2.564 -1.703", "O -1.799 -2.503 -1.228", "O 0.903 -2.851 0.623", "O -1.017 2.862 -2.351", "O 0.163 0.989 2.438", "H 0.268 2.065 1.345", "H 1.693 -2.527 3.299", "H -1.700 -2.057 -0.326", "H -2.172 -1.374 1.678", "H 2.283 0.616 0.344", "H 1.085 3.233 0.608", "H -1.723 0.083 0.153", "H -0.275 -1.648 -2.063", "H 1.979 -0.669 -0.614", "H 0.511 -2.841 -0.289", "H 1.830 -3.113 0.520", "H -0.697 3.311 -3.149", "H -1.960 2.687 -2.497", "H 0.597 1.264 3.257", "H -2.137 1.606 0.034"], "saddle 1": ["O -0.914 -1.829 2.980", "Sc 0.290 -0.602 1.460", "O -1.554 -0.680 0.459", "O 1.817 -1.101 2.657", "N 1.597 0.430 -0.022", "Sc 0.732 1.569 -1.622", "O -1.032 1.956 -2.930", "F 1.931 3.004 -1.983", "F 1.265 0.228 -2.961", "O -0.447 -1.648 -2.336", "O -1.352 -0.568 -2.005", "O 0.563 -2.429 0.136", "O -0.438 2.490 -0.054", "O -0.259 1.259 2.149", "H -0.473 -2.450 3.581", "H -2.211 -0.026 0.734", "H -1.452 -0.628 -0.941", "H 1.801 -1.688 3.424", "H 2.153 1.073 0.552", "H -1.728 -2.267 2.687", "H -1.499 1.093 -2.885", "H 0.325 -1.133 -2.683", "H 2.272 -0.236 -0.409", "H 0.228 -2.261 -0.779", "H 1.469 -2.758 0.032", "H -0.405 2.047 0.892", "H -1.342 2.802 -0.205", "H 0.342 1.717 2.753", "H -1.679 2.636 -2.681"], "intermediate 1": ["O 2.291 -1.396 2.224", "Sc 0.796 -0.376 1.460", "O -0.791 1.160 1.012", "O -0.808 -1.603 1.781", "N 0.911 -1.058 -0.624", "Sc -0.804 -0.844 -1.979", "O -2.529 -0.712 -3.488", "F -0.363 -2.409 -3.059", "F -0.101 0.872 -2.667", "O -2.287 -0.255 -0.652", "O -2.072 -1.692 -0.403", "O 0.645 0.705 3.467", "O 0.582 2.674 -0.870", "O 2.135 1.343 0.863", "H 2.768 -1.290 3.057", "H -0.462 1.885 0.437", "H -1.582 -1.715 0.524", "H -0.666 -2.477 2.171", "H 1.101 -2.065 -0.573", "H -2.359 -0.855 -4.433", "H -3.136 0.044 -3.440", "H 1.737 -0.657 -1.079", "H 3.023 1.109 0.554", "H -0.197 1.134 3.691", "H 0.915 0.220 4.263", "H -1.454 0.669 0.442", "H 0.348 2.086 -1.632", "H 1.735 1.924 0.165", "H 0.624 3.579 -1.211"], "saddle 2": ["O 2.448 1.806 -1.413", "Sc 1.209 0.710 0.161", "O -0.105 2.285 0.372", "O 2.302 -1.159 -0.488", "N -0.024 -0.502 1.493", "Sc -2.665 -0.550 0.459", "O -2.356 -0.315 2.587", "F -4.545 -0.894 0.485", "F -1.928 -2.250 -0.177", "O -2.420 0.707 -1.110", "O -2.421 1.541 0.104", "O 0.275 -2.546 -1.616", "O 2.644 1.173 1.427", "O 0.118 0.214 -1.732", "H 3.005 2.554 -1.145", "H -1.387 1.912 0.207", "H 1.691 -1.843 -0.861", "H 2.823 -1.600 0.201", "H 0.483 -0.358 2.374", "H -1.325 -0.332 2.311", "H -2.546 0.548 2.989", "H 0.100 -1.503 1.308", "H 0.129 -0.742 -1.955", "H 0.231 -3.279 -2.246", "H -0.557 -2.572 -1.084", "H 0.065 3.130 -0.068", "H 3.576 1.357 1.253", "H -0.845 0.441 -1.590", "H 2.026 2.068 -2.246"], "the products' complex": ["O 0.616 1.368 -0.968", "Sc -1.247 0.510 -1.139", "O -0.566 -1.397 -1.255", "O -1.615 0.920 -3.041", "N -3.477 -0.176 -0.933", "Sc 2.575 -0.949 1.240", "O 3.497 -0.518 3.247", "F 0.942 -0.317 2.192", "F 3.923 -2.352 1.193", "O 3.388 0.731 0.490", "O 2.673 0.071 -0.614", "O -2.134 2.548 -0.542", "O 1.205 -2.385 0.292", "O -1.311 0.287 1.102", "H 0.741 2.316 -0.822", "H 1.637 -3.101 -0.197", "H 1.781 0.673 -0.774", "H -2.431 0.747 -3.527", "H -3.712 -0.851 -1.664", "H 3.241 0.293 3.716", "H 4.462 -0.580 3.331", "H -3.713 -0.624 -0.043", "H -0.448 0.048 1.543", "H -1.865 2.910 0.317", "H -2.021 3.274 -1.177", "H -0.504 -1.812 -2.127", "H -1.993 -0.238 1.545", "H 0.483 -2.002 -0.341", "H -4.128 0.606 -1.043"], "saddle 3": ["O -1.316 0.735 1.316", "Sc 0.430 -0.716 1.247", "O -0.137 -1.768 -0.416", "O 2.017 -1.776 1.717", "N 1.287 0.881 0.037", "Sc 0.236 1.520 -1.818", "O 0.986 -0.497 -2.407", "F -0.887 1.369 -3.472", "F -1.036 2.484 -0.641", "O -2.283 -0.731 -2.796", "O -2.057 -0.310 -1.433", "O 1.513 2.831 -2.509", "O -1.051 -1.962 2.432", "O 0.736 0.318 3.234", "H -1.317 1.436 0.615", "H -0.214 -2.732 -0.407", "H -1.393 -0.981 -1.080", "H 2.568 -1.703 2.508", "H 1.390 1.719 0.617", "H -2.204 0.347 1.315", "H 0.668 -0.823 -3.263", "H -1.811 -0.004 -3.279", "H 2.245 0.609 -0.208", "H 0.635 -1.140 -1.714", "H 2.213 3.210 -1.960", "H -1.902 -2.176 2.017", "H -1.263 -1.685 3.338", "H 1.628 0.367 3.613", "H 0.321 1.180 3.399"], "intermediate 2": ["O 1.850 -2.379 1.386", "Sc 0.441 -0.966 1.298", "O -0.944 0.505 1.774", "O -0.811 -1.874 -0.062", "N 1.381 0.344 -0.231", "Sc 0.245 1.287 -1.823", "O -1.044 1.997 -0.229", "F 1.016 0.190 -3.280", "F 1.297 2.891 -2.070", "O -1.187 -1.198 -3.121", "O -1.317 -0.375 -1.940", "O -1.274 2.235 -3.219", "O 1.681 0.086 2.927", "O -0.524 -2.059 3.084", "H 2.410 -2.644 2.128", "H -0.980 0.975 2.617", "H -1.121 -1.071 -1.125", "H -0.613 -2.768 -0.373", "H 1.851 1.087 0.298", "H -1.056 1.415 0.648", "H -1.958 2.249 -0.430", "H -0.296 -0.914 -3.441", "H 2.144 -0.186 -0.665", "H -2.190 1.912 -3.211", "H -1.334 3.202 -3.278", "H 2.642 -0.051 2.920", "H 1.554 1.041 3.041", "H -1.472 -1.913 3.234", "H -0.393 -3.018 3.142"], "saddle 4": ["O 3.022 -0.415 -1.270", "Sc 1.409 0.612 -0.103", "O -0.194 1.809 0.699", "O -1.946 -1.335 -1.195", "N 0.763 -1.267 0.620", "Sc -2.049 -1.643 0.814", "O -0.959 -1.118 2.685", "F -1.448 -3.499 0.968", "F -3.907 -1.995 1.195", "O -3.085 0.940 -0.310", "O -2.314 0.493 0.843", "O 2.024 2.311 -1.481", "O 2.643 1.174 1.307", "O 0.003 0.254 -1.793", "H 2.890 -1.334 -1.551", "H -1.099 1.283 0.787", "H -2.176 -2.015 -1.844", "H -2.853 0.243 -0.971", "H 1.457 -1.757 1.194", "H -0.144 -1.051 2.085", "H -1.113 -0.233 3.053", "H 0.532 -1.937 -0.119", "H -0.767 -0.389 -1.621", "H 1.458 2.566 -2.228", "H 2.306 3.143 -1.067", "H -0.039 2.256 1.544", "H 2.557 1.831 2.010", "H -0.387 1.029 -2.224", "H 3.416 0.045 -2.029"], "intermediate 3": ["O 2.802 -0.321 1.236", "Sc 0.870 -0.098 1.090", "O -1.296 0.068 1.468", "O 0.358 -2.172 0.664", "N 0.685 0.275 -1.043", "Sc -1.221 -0.300 -2.084", "O 0.258 -1.411 -3.432", "F -1.781 1.621 -1.801", "F -2.270 -0.442 -3.749", "O -2.416 -0.964 -0.564", "O -1.529 -2.054 -1.039", "O -1.066 3.240 0.113", "O 0.821 -0.503 3.328", "O 0.837 2.054 1.488", "H 3.371 -0.549 1.981", "H -1.690 -0.229 2.301", "H -0.416 -2.202 -0.027", "H 1.061 -2.747 0.328", "H 1.473 -0.217 -1.475", "H -0.162 -1.983 -4.095", "H 0.976 -1.939 -3.048", "H 0.859 1.267 -1.232", "H 1.672 2.532 1.368", "H -1.336 2.638 -0.633", "H -0.802 4.072 -0.307", "H -1.822 -0.379 0.700", "H 1.589 -0.942 3.727", "H 0.137 2.561 0.970", "H 0.041 -0.876 3.768"]}, "run_times": ["search by a learned potential (OrbMol-v2) plus a model of solvation (29 atoms): 692 s on 32 vCPUs (Intel Xeon).", "convergence of saddles, with the descents to their ends, by B3LYP-D4 in C-PCM water, in PySCF, 11 runs (29 atoms): 524 to 1,244 s each on 16 vCPUs (AMD EPYC, Intel Xeon).", "relaxation of the lowest candidates by B3LYP-D4 in C-PCM water, in PySCF, 10 runs (29 atoms): 129 to 916 s each on 16 vCPUs (AMD EPYC, Intel Xeon).", "search by a learned potential (OrbMol-v2) plus a model of solvation, 11 runs (11 to 29 atoms): 44 to 2,426 s each on 16 vCPUs (AMD EPYC, Intel Xeon).", "vibrations by B3LYP-D4 in C-PCM water, in PySCF, 10 runs (29 atoms): 733 to 2,244 s each on 32 vCPUs (AMD EPYC, Intel Xeon).", "def2-TZVPD single points in PySCF, in four functionals in SMD water, and in ωB97M-V also in C-PCM and a vacuum, 18 runs (29 atoms): 947 to 1,798 s each on 8 vCPUs (AMD EPYC, Intel Xeon).", "relaxation of the lowest candidates by B3LYP-D4 in C-PCM water, in PySCF (16 atoms): 419 s on 8 vCPUs (AMD EPYC).", "vibrations by B3LYP-D4 in C-PCM water, in PySCF (16 atoms): 328 s on 16 vCPUs (AMD EPYC).", "relaxation of the lowest candidates by B3LYP-D4 in C-PCM water, in PySCF, 4 runs (4 to 13 atoms): 19 to 212 s each on 4 vCPUs (AMD EPYC).", "vibrations by B3LYP-D4 in C-PCM water, in PySCF, 4 runs (4 to 13 atoms): 13 to 184 s each on 4 vCPUs (AMD EPYC, Intel Xeon).", "search by a learned potential (OrbMol-v2) plus a model of solvation, 2 runs (4 to 9 atoms): 60 to 219 s each on 4 vCPUs (AMD EPYC).", "def2-TZVPD single points in PySCF, in four functionals in SMD water, and in ωB97M-V also in C-PCM and a vacuum, 5 runs (4 to 16 atoms): 22 to 558 s each on 4 vCPUs (AMD EPYC, Intel Xeon)."]}